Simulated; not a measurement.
{"formula": "TeSe", "space_group": "P2_12_12_1", "property": "point defect", "of": {"defect": "Se vacancy", "site": ["Se", "4a", 0.1206, 0.0679, 0.6167]}, "method": {"name": "r²SCAN+rVV10 supercell at one k-point, searched from several starting structures in PBEsol, corrected for its size, and set against HSE06's band edges", "program": "VASP 6.6.1, with our DFT code for the band edges and the permittivity, and pydefect 0.10.1 for the correction", "known_error": "Seven anion vacancies' levels were 0.6 eV from measured ones on average; formation energies were 0.5 eV off for Schottky and Frenkel pairs, nearly all in halides, and a like calculation of neutral oxygen vacancies was 0.8 eV off."}, "notes": ["Charges from +2 to −2 were calculated, in a supercell of 48 atoms whose images lie 10.1 Å apart. There, at one mean-value k-point, away from Γ, VASP relaxed 14 defect structures with PBEsol, and then, with r²SCAN+rVV10, the best at each charge that the defect held. A relaxation stops, often at its first step in the second functional, once it is predicted to gain under 4 meV more in the first or 8 meV in the second, and that gain is counted. One that runs out of steps may have up to 50 meV left. The size correction (after Kumagai and Oba) uses a static permittivity of 9 to 22 by axis. Of two sites it is on the one that is lowest at a charge of 0, by 0.02 eV in PBEsol. Its other charges were started only there, and on another site its levels may differ.", "Only the nearest neighbours are listed, so longer bonds may be left out.", "The remaining notes are on the crystal's structure and ground state.", "Without spin–orbit coupling, a narrow gap in r²SCAN+rVV10 of a compound of Sb, Te, Hg or Tl can be too wide as well as too narrow."], "caution": "Some of these results are doubtful; see the notes after them.", "values": {"stable_charges": null, "transition_levels": null, "formation_energy_with_fermi_level_at_valence_band_top_eV": null, "formation_energy_with_fermi_level_in_mid_gap_eV": null}, "structure": {"cell": {"a": 6.695, "b": 7.568, "c": 11.015}, "sites": [["Te", "4a", 0.2242, 0.0316, 0.396], ["Te", "4a", 0.2333, 0.6391, 0.1926], ["Se", "4a", 0.0915, 0.5733, 0.5513], ["Se", "4a", 0.1206, 0.0679, 0.6167]], "relaxed_in": "r²SCAN+rVV10", "starting_structure": "a calculated one from the Alexandria database"}, "ground_state": {"method": "r²SCAN+rVV10", "program": "our DFT code", "energy_above_hull_meV_per_atom": 83, "magnetic_order": "none"}, "notes_on_the_results": {"notes": ["The band edges are HSE06's, by our DFT code, 1.3 eV apart. Aligned by the mean electrostatic potential, HSE06's valence-band top lies 0.19 eV below r²SCAN+rVV10's, and its conduction-band bottom 0.20 eV above r²SCAN+rVV10's, whose gap is 0.88 eV with the supercell's settings. These values leave out spin–orbit coupling, which narrows the ground state's gap by 0.05 eV. Unless it is said below, a deep level stays put while those edges move, so its depth changes by that edge's shift.", "The defect's levels aren't settled, since at a charge of −2 the whole cell rearranged. Started from the same rearrangement, the perfect supercell gains nothing that matters in PBEsol, so the rearrangement is the defect's own, and reaches too far for this cell.", "The study goes on without counting those runs of the defect, so none of the numbers below is settled. That leaves no calculated state at a charge of −2, though one there may be stable. It may lie far lower, so any formation energy below may be far too high, and any charge beyond those that were calculated is a guess. As the Fermi level rises through the gap, the defect's charge goes from 0 to −1. (0/−1) lies 1.05 eV above the valence-band top and 0.21 eV below the conduction-band bottom.", "At a charge of 0, its 2 nearest Te (at first 2.55 Å away) move by 0.4 to 0.7 Å inwards, and two Te have formed a bond of 2.80 Å. At a charge of −1, with one unpaired electron and 56% of the atoms' spin on three Te, one Te atom nearby moves 1.0 Å towards the site, and then has 1 Se at 2.52 Å and 1 Te at 3.03 Å.", "Formation energy, not settled: 0.26 eV with the Fermi level in mid-gap (0.26 eV at the valence-band top and 0.05 eV at the conduction-band bottom), under the conditions of growth that favour the defect most, with a chemical potential, counted from the element at 0 K, of −0.01 eV for Se, in equilibrium with solid Te₂Se from our own calculations and solid TeSe₂ from the Materials Project. These energies put the crystal 83 meV per atom above its competing phases of other formulas, so it is taken as level with them, which narrows the chemical potentials' range or fixes them.", "At a charge of −1 the defect can capture a hole from the valence-band top, which frees 1.05 eV. Its luminescence isn't settled, since its levels aren't, so these numbers are only for information. The atoms then move, by 13.0 amu^½ Å in mass-weighted distance, and give 0.44 eV to phonons, so the emission peaks at 0.61 eV. By the forces that set off that motion, the phonons' mean energy is 10 meV, and so the Huang–Rhys factor is 42. That makes the band 0.16 eV wide at half its height in the cold, and 0.36 eV at 300 K. The two states' parabolas cross 0.21 eV up, which is the classical barrier to capture without light. Any error in HSE06's gap passes into these energies.", "At a charge of −2 at least one starting structure didn't settle, or rearranged the whole cell, and is left out.", "These further numbers aren't settled. A state at a charge of −2 isn't counted, since the whole cell rearranged. If it is counted, then by r²SCAN+rVV10's own states, at 0, −1 and −2, (0/−2) lies 0.47 eV below the conduction-band bottom.", "The remaining notes are on the crystal's structure and ground state.", "Another structure of this formula, one from the Materials Project in space group P1, lies 81 meV per atom below the crystal."]}, "run_times": {"this_property": ["Our DFT code, r²SCAN single point, 2 runs (16 atoms): 20 s (18 k-points) and 53 s (72 k-points) on 4 vCPUs (AMD EPYC).", "Our DFT code, r²SCAN single point with band energies, 3 runs (16 atoms, 54 k-points): from 23 s (bands at 24 k-points) to 39 s (bands at 71 k-points) on 16 vCPUs (AMD EPYC), summing to 86 s.", "Our DFT code, HSE06 single point with band energies (16 atoms, 36 k-points, bands at 4 k-points): 4.3 min on 32 vCPUs (AMD EPYC).", "Our DFT code, r²SCAN single point with band energies (16 atoms, 54 k-points, bands at 4 k-points): 39 s on 4 vCPUs (AMD EPYC).", "Our DFT code, r²SCAN DFPT Γ-point phonons, permittivity and Born charges with their ground state (16 atoms, 54 k-points, further k-points of its own for the field's response): 3.8 min on 16 vCPUs (AMD EPYC).", "pydefect, finite-size charge corrections, 13 runs: 2 to 3 s each on 4 vCPUs, summing to 31 s.", "Its runs, timed or not, include those on the perfect crystal, and any on an element, but not those behind its hull of competing phases."]}}